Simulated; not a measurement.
{"formula": "Nb2O5", "space_group": "P2_12_12_1", "property": "refractive index and optical absorption", "method": {"name": "r²SCAN by independent particles, moved to HSE06's gap, without excitons, local fields, phonons or spin–orbit coupling", "program": "dft", "known_error": "In our tests on 54 crystals with direct gaps over 1.2 eV, it missed the refractive index measured below the gap by 3% on average, while Abbe numbers were about a quarter too high, and absorption near the edge was often only half the measured."}, "notes": ["The onsets share the error of HSE06's gap. In our tests on 35 oxides of early transition metals to which it gave over 4 eV, HSE06's gap was always wider than the measured one, mostly an edge of absorption, by 1.0 eV on average.", "Coordinates of k are in the reciprocal axes of the conventional cell.", "The remaining notes are on the crystal's structure and ground state.", "In a wide-gap oxide of Ti, V, Nb, Ta, Mo or W, the gap in r²SCAN is typically 0 to 15% below the measured edge of absorption, by our tests."], "caution": "The crystal's structure or ground state is in some doubt; see the notes after the results.", "structure": {"cell": {"a": 5.068, "b": 7.406, "c": 10.91}, "sites": [["Nb", "4a", 0.0796, 0.052, 0.2429], ["Nb", "4a", 0.1646, 0.5891, 0.9549], ["O", "4a", 0.0141, -0.0144, 0.4144], ["O", "4a", 0.0583, 0.3087, 0.5464], ["O", "4a", 0.1034, 0.0108, 0.6849], ["O", "4a", 0.1373, 0.6142, 0.3907], ["O", "4a", 0.1161, 0.3027, 0.2927]], "relaxed_in": "r²SCAN", "starting_structure": "a calculated one from the Materials Project"}, "values": {"refractive_index_at_long_wavelengths": 2.1, "electronic_permittivity": 4.43, "refractive_index_at_589_nm": 2.17, "refractive_index_at_589_nm_by_polarisation": {"along a": 2.2, "along b": 2.12, "along c": 2.18}, "birefringence_at_long_wavelengths": 0.076, "birefringence_at_589_nm": 0.081, "abbe_number": 24, "onset_of_direct_absorption_at_1_per_μm_eV": 4.63, "onset_above_band_gap_eV": 0.05, "onset_of_direct_absorption_at_10_per_μm_eV": 5.07, "direct_absorption_at_589_nm_per_μm": 0, "efficiency_of_an_ideal_solar_cell_0.5_μm_thick_by_direct_absorption_percent": 0.0}, "measured": ["Measured on Nb2O5 (B, C2/c): refractive index 2.64 (at 632.8 nm)."], "ground_state": {"method": "r²SCAN", "program": "dft", "energy_above_hull_meV_per_atom": 66, "magnetic_order": "none"}, "notes_on_the_results": {"notes": ["Every transition is moved up by 1.02 eV, which makes the least direct gap 4.61 eV, as in HSE06. The band gap in HSE06 is 4.58 eV, and without phonons nothing is absorbed between the two.", "The transition across r²SCAN's least direct gap, at a point near k = (0, 0.14, 0), is weak: its Kane energy 2|p|²/m is 0.07 eV, as a mean over polarisations (0.19 along a, 0.00 along b and 0.01 along c). The first transition at that point whose mean Kane energy is 1 eV or more lies 0.56 eV higher.", "Some polarisation reaches 1 per μm at 4.61 eV, and at 4.88 eV all of them do, a spread of 0.27 eV. By axis, it is first reached at 4.61 eV along a, 4.88 eV along b and 4.85 eV along c.", "Up to 12 eV, the mean ε₂, smoothed, has a peak of 8.1 at 5.9 eV.", "The remaining notes are on the crystal's structure and ground state.", "The crystal's relaxation moved far from the starting structure.", "The crystal lies 66 meV per atom above another structure of this formula, a measured one (COD 1528678) in space group C2/c."]}, "run_times": {"this_property": ["HSE06 single point with band energies (28 atoms, 18 k-points, bands at 8 k-points): 69 s on 16 vCPUs (AMD EPYC).", "r²SCAN single point with independent-particle optics, 2 runs (28 atoms, 48 k-points): 68 s (1 k-point for the optics, 90 empty bands) and 11 min (127 empty bands) on 4 vCPUs (AMD EPYC).", "Together these used 68 vCPU-minutes."]}}